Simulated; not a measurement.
{"material": "amorphous In₂₀Ge₁₀As₆Se₆₄", "nominal_atomic_percent": {"As": 6.0, "Ge": 10.0, "In": 20.0, "Se": 64.0}, "how_its_cells_were_made": "A learned potential (a NEP) cooled 6 melts of about 100 atoms (starting temperature 1200 K) at 0.7 to 2.1 K/ps, under 0.3 GPa, and another, PET-MAD, annealed them. VASP, in r²SCAN+rVV10 without spin, then relaxed each glass's atoms and volume at 0 K. The melts were cooled under a load, which was chosen to bring six trial glasses near their measured densities. So fast a quench leaves more disorder than a real glass has, and the composition may really crystallise or unmix.", "cell": "Number 6 of 6. One cell's values scatter about the glass's.", "atoms_in_the_cell": {"As": 6, "Ge": 10, "In": 20, "Se": 64}, "structure": {"method": "A learned potential's quench, last relaxed in r²SCAN+rVV10 by our DFT code.", "cubic_cell_side_angstrom": 14.267, "positions_angstrom": {"As": [[9.75, 7.96, 0.04], [4.63, 4.88, 7.81], [9.53, 2.24, 3.78], [13.09, 10.18, 2.33], [5.4, 4.7, 13.39], [3.11, 0.48, 6.41]], "Ge": [[10.99, 1.79, 8.77], [14.19, 6.77, 3.67], [3.06, 10.55, 7.96], [9.52, 7.5, 7.4], [7.47, 8.82, 9.28], [8.13, 13.11, 4.93], [3.11, 10.57, 0.3], [12.39, 5.07, 12.42], [8.07, 4.1, 7.92], [0.34, 7.36, 10.49]], "In": [[7.06, 6.29, 2.08], [1.99, 4.76, 12.36], [14.12, 0.9, 8.17], [0.4, 13.15, 0.47], [11.84, 13.92, 2.84], [3.56, 7.08, 1.43], [13.39, 7.43, 6.58], [4.83, 13.11, 2.49], [6.5, 11.89, 7.35], [13.57, 2.46, 0.49], [12.47, 13.84, 11.04], [8.36, 0.53, 11.79], [5.13, 10.31, 11.26], [10.94, 11.68, 13.89], [9.27, 4.38, 13.05], [10.32, 7.41, 3.58], [0.82, 11.57, 10.73], [7.57, 0.55, 1.22], [5.52, 2.55, 10.3], [1.16, 1.06, 3.28]], "Se": [[13.3, 10.55, 14.24], [13.06, 2.22, 3.1], [12.47, 11.29, 11.13], [5.78, 7.88, 10.59], [13.03, 8.21, 8.96], [12.46, 14.22, 13.86], [6.55, 14.25, 6.26], [11.75, 13.86, 8.27], [3.85, 6.6, 13.08], [7.22, 2.11, 3.41], [6.37, 4.23, 6.27], [13.46, 7.18, 12.56], [0.72, 11.12, 7.7], [11.45, 4.52, 0.28], [13.21, 5.26, 5.18], [7.56, 2.51, 13.36], [1.87, 9.12, 10.96], [12.54, 7.6, 2.05], [1.68, 8.71, 0.55], [1.69, 1.25, 0.71], [8.56, 11.08, 5.98], [10.59, 5.09, 10.94], [13.96, 3.25, 12.16], [8.6, 12.89, 13.52], [3.04, 5.5, 6.08], [2.24, 12.28, 13.11], [1.7, 5.4, 2.65], [4.38, 10.98, 6.1], [0.01, 12.88, 3.1], [12.82, 3.18, 8.41], [10.99, 8.62, 5.84], [5.33, 8.0, 3.01], [6.34, 0.15, 10.31], [3.61, 11.93, 9.81], [1.31, 2.01, 6.04], [7.41, 12.49, 2.76], [3.96, 2.94, 12.51], [3.67, 2.78, 8.48], [2.93, 8.22, 8.23], [8.94, 5.27, 3.51], [0.71, 8.62, 4.86], [5.32, 10.29, 13.83], [8.72, 8.86, 2.03], [7.24, 8.04, 7.03], [10.73, 1.56, 11.19], [7.28, 11.19, 9.77], [10.04, 5.22, 7.2], [5.14, 0.21, 0.37], [9.45, 9.69, 12.77], [9.78, 8.37, 9.59], [0.75, 0.11, 10.54], [3.73, 0.76, 4.07], [8.9, 1.89, 7.69], [3.12, 11.23, 2.57], [10.91, 11.33, 2.42], [0.7, 4.88, 0.57], [5.11, 4.46, 1.47], [10.11, 1.3, 1.6], [1.52, 5.45, 9.87], [3.97, 7.67, 6.09], [7.82, 6.56, 13.69], [7.19, 4.59, 10.05], [10.22, 0.08, 5.0], [0.95, 13.22, 6.56]]}}, "density": {"method": "The volume that VASP's r²SCAN+rVV10 gave after the learned potential's quench.", "known_error": "It was about 4% under the measured density in 32 chalcogenide glasses and films.", "g_per_cm3": 4.88}, "thermal_conductivity": {"method": "Calculated by the harmonic theory of Allen and Feldman, in r²SCAN+rVV10 without spin, by our plane-wave PAW DFT code. That relaxed the cell's atoms again at its volume, to 0.003 eV/Å, and found its force constants by perturbation theory, at 300 eV and Γ. They were interpolated to 4×4×4 wavevectors. The long-ranged forces of the Born charges are left out in this cell, where the filled and empty levels at that k-point, which may be a defect's, lie within 0.5 eV, and the levels there are smeared by 0.05 eV. A mode's diffusivity sums its couplings to the others by the heat flux, and we gave that sum's delta function a Gaussian's standard deviation of 0.4 meV, which is four spacings of the lower half of the modes. The modes have Bose–Einstein statistics, and the structure is frozen at every temperature. Anharmonicity, the long free paths of sound waves, any electrons' heat and a film's interfaces are left out.", "known_error": "It usually reads low, and it failed its check on changes. For about 35 chalcogenide glasses and films at room temperature, it gave a median of about 0.75 of the measured value, and 0.6 to 1.15 for eight in ten. Most bulk selenides read about 0.7, as did Ge₂Sb₂Te₅, the best-measured film, while one laboratory's films and two Te-rich glasses mostly read high. It followed the changes among bulk Ge–Ga–Se glasses, but among like tellurides it did worse than assuming none. Other temperatures are unchecked, and many such glasses soften or crystallise below 600 K.", "at_300_k_w_per_m_k": 0.157, "along_x_y_and_z_at_300_k_w_per_m_k": [0.18, 0.144, 0.148], "by_temperature_w_per_m_k": {"100 K": 0.142, "150 K": 0.151, "200 K": 0.155, "250 K": 0.156, "300 K": 0.157, "400 K": 0.158, "500 K": 0.159, "600 K": 0.159}}, "notes_on_the_results": {"remarks": ["1 of the 6 melts showed Bragg peaks at first, and ended amorphous only when cooled again, faster."]}, "run_times": ["r²SCAN+rVV10 relaxation, perturbation theory and Allen–Feldman sums in our DFT code (100 atoms): 886 s on 16 vCPUs (AMD EPYC)."]}